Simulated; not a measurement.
{"formula": "Ag2TiTeO6", "space_group": "R3", "property": "Raman spectrum", "method": {"name": "harmonic modes at Γ, from force constants, Born charges and Raman tensors by perturbation theory in r²SCAN, with Placzek's formula for a powder's areas at 532 nm and 300 K, off resonance", "program": "The DFT code, with our own scripts for the modes, their symmetries and their areas", "known_error": "In our tests on 40 insulators, half of 110 measured Raman lines were met within 1.4%, and nine in ten within 7%; the line of largest area was the one that is measured strongest in 8 of 10 crystals (whose spectra we took from memory), and no efficiency was set against a measured one."}, "notes": ["Strongest means of largest area. Widths aren't calculated, and a narrow line may stand taller.", "Only a few kinds of bond are examined in naming a mode's motion, so it may also stretch others.", "Stability away from Γ wasn't calculated.", "The values leave out spin–orbit coupling.", "The remaining notes are on the crystal's structure and ground state.", "r²SCAN puts Cu's and Ag's filled d levels too high, so such a compound's gap is typically 0.8 to 1.5 eV too narrow, and can close."], "caution": "Some of these results are doubtful; see the notes after them.", "values": {"lines_allowed_by_symmetry": 18, "strongest_line_cm-1": 643, "strongest_line_percent_of_area": 49, "strongest_line_efficiency_1e-9_per_cm_per_sr": 2600, "total_efficiency_1e-9_per_cm_per_sr": 5300, "lines": [{"frequency_cm-1": 77, "symmetry": "E", "area_percent_of_strongest": 3, "kinetic_energy_and_motion": "Ag 97%"}, {"frequency_cm-1": 85, "symmetry": "A", "area_percent_of_strongest": 3, "kinetic_energy_and_motion": "Ag 97%"}, {"frequency_cm-1": 90, "symmetry": "E", "area_percent_of_strongest": "<1", "kinetic_energy_and_motion": "Ag 58%, Te 20%"}, {"frequency_cm-1": 115, "symmetry": "A", "area_percent_of_strongest": "<1", "kinetic_energy_and_motion": "Ag 48%, Te 30%, O 22%"}, {"frequency_cm-1": 160, "symmetry": "A", "area_percent_of_strongest": 1, "kinetic_energy_and_motion": "Ti 65%, Te 17%"}, {"frequency_cm-1": 199, "symmetry": "E", "area_percent_of_strongest": 15, "kinetic_energy_and_motion": "O 99%"}, {"frequency_cm-1": 273, "symmetry": "A", "area_percent_of_strongest": "<1", "kinetic_energy_and_motion": "O 88%"}, {"frequency_cm-1": 285, "symmetry": "A", "area_percent_of_strongest": 4, "kinetic_energy_and_motion": "O 99%"}, {"frequency_cm-1": 309, "symmetry": "E", "area_percent_of_strongest": 3, "kinetic_energy_and_motion": "O 83%"}, {"frequency_cm-1": 345, "symmetry": "E", "area_percent_of_strongest": 3, "kinetic_energy_and_motion": "Ti 51%, Te 26%, O 23%"}, {"frequency_cm-1": 413, "symmetry": "E", "area_percent_of_strongest": 6, "kinetic_energy_and_motion": "O 84%; stretches Ti–O"}, {"frequency_cm-1": 483, "symmetry": "E", "area_percent_of_strongest": 12, "kinetic_energy_and_motion": "O 89%; stretches Ti–O"}, {"frequency_cm-1": 530, "symmetry": "A", "area_percent_of_strongest": 1, "kinetic_energy_and_motion": "O 80%, Ti 16%; stretches Ti–O"}, {"frequency_cm-1": 535, "symmetry": "E", "area_percent_of_strongest": 5, "kinetic_energy_and_motion": "O 94%; stretches Te–O"}, {"frequency_cm-1": 582, "symmetry": "A", "area_percent_of_strongest": 5, "kinetic_energy_and_motion": "O 81%; stretches Te–O"}, {"frequency_cm-1": 643, "symmetry": "A", "area_percent_of_strongest": 100, "kinetic_energy_and_motion": "O 99%"}, {"frequency_cm-1": 651, "symmetry": "E", "area_percent_of_strongest": 10, "kinetic_energy_and_motion": "O 93%; stretches Te–O"}, {"frequency_cm-1": 669, "symmetry": "A", "area_percent_of_strongest": 28, "kinetic_energy_and_motion": "O 99%; stretches Te–O"}], "optical_modes_by_where_symmetry_allows_them": {"Raman and infrared": "9A + 9E"}, "mean_electronic_permittivity": 5.12}, "structure": {"cell": {"a": 5.242, "c": 16.59}, "sites": [["Ag", "3a", 0, 0, 0], ["Ag", "3a", 0, 0, 0.2819], ["Ti", "3a", 0, 0, 0.4804], ["Te", "3a", 0, 0, 0.7997], ["O", "9b", 0.0032, 0.3928, 0.0721], ["O", "9b", 0.0588, 0.7121, 0.5368]], "relaxed_in": "r²SCAN", "starting_structure": "a calculated one, made by putting other elements into a structure from the Materials Project or the Crystallography Open Database and relaxing it with the learned potential PET-OMat"}, "ground_state": {"method": "r²SCAN", "program": "dft", "energy_above_hull_meV_per_atom": 0, "magnetic_order": "none"}, "notes_on_the_results": {"notes": ["In the vibration at 643 cm⁻¹, with the largest move of an atom taken as 0.1 Å, the first-order changes of length include 0.00 to +0.08 Å for Te–O (1.92 to 1.96 Å long, and changing most at 1.92), +0.05 to +0.10 Å for Ti–O (1.93 to 2.03 Å long, and changing most at 1.93) and −0.08 to −0.06 Å for Ag–O (2.37 to 2.67 Å long, and changing most at 2.67).", "For the three strongest lines, the sites with at least 15% of the kinetic energy are: O2 (50%) and O1 (49%) in the A line at 643 cm⁻¹; O1 (53%) and O2 (46%) in the A line at 669 cm⁻¹; O2 (52%) and O1 (47%) in the E line at 199 cm⁻¹. An element's sites are numbered in the structure's order.", "With a least direct gap of only 1.33 eV in r²SCAN, the Raman strengths are rough, and in our test a gap of 1.2 eV gave ZnO the wrong strongest line. They grow fast as a gap narrows, so any error in the gap shows in them, and a laser of 2.33 eV that is near the real gap, or above it, gives other strengths, by resonance.", "Polar modes are given at their transverse frequencies, with only the Raman area that is scattered within about 15 cm⁻¹ of those. Their longitudinal and oblique waves scatter at other frequencies, up to 688 cm⁻¹, and are left out of the lines, the total and the shares."]}, "run_times": {"this_property": ["r²SCAN DFPT Γ-point phonons, permittivity and Born charges with their ground state (10 atoms, 196 k-points, further k-points of its own for the field's response): 61 s on 16 vCPUs (AMD EPYC).", "r²SCAN DFPT Raman tensors and χ⁽²⁾ with their ground state (10 atoms, 5×5×5 k-mesh, 7×7×7 k-mesh for the density and further k-points of its own for the field's response): 2.9 min on 16 vCPUs (AMD EPYC).", "Together these used 62 vCPU-minutes."]}}